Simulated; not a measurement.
{"formula": "Bi3AsTe6", "space_group": "R3m", "property": "refractive index and optical absorption", "method": {"name": "r²SCAN+rVV10 by independent particles, moved to HSE06's gap, without excitons, local fields, phonons or spin–orbit coupling", "program": "dft", "known_error": "In our test on PbTe, whose gap spin–orbit coupling nearly closes, this method falsely made it a solar cell of 28% efficiency."}, "notes": ["Local fields would lower the index and the absorption most for light polarised perpendicular to its layers. In our tests on four layered semiconductors, that index less the one within the layers was 0.2 to 0.6 too high, so a large birefringence may be half the real one, and a small one many times too small or of the wrong sign. If p, d or f levels of Bi and Te form a band edge, spin–orbit coupling mixes them, which can brighten a weak or forbidden transition, though not one that parity forbids.", "The onsets share the error of HSE06's gap. In our tests on 56 compounds of Tl, Pb or Bi, HSE06 without spin–orbit coupling missed the measured gap by 0.5 eV on average, and was usually too wide.", "The remaining notes are on the crystal's structure and ground state.", "Without spin–orbit coupling, the gap in r²SCAN+rVV10 of a compound of Pb, Bi or Po can be far wider than the real one, as it is in PbTe and Bi₂Te₃.", "With spin–orbit coupling a gap in r²SCAN+rVV10 is usually too narrow, so it needn't be nearer the real one than the gap without."], "caution": "Some of these results are doubtful; see the notes after them.", "values": {"refractive_index_at_long_wavelengths": 5.46, "electronic_permittivity": 29.9, "refractive_index_at_589_nm": 6.85, "refractive_index_at_589_nm_by_polarisation": {"across c": 6.41, "along c": 7.8}, "birefringence_at_long_wavelengths": 0.304, "birefringence_at_589_nm": 1.398, "abbe_number": null, "onset_of_direct_absorption_at_1_per_μm_eV": 0.81, "onset_above_band_gap_eV": 0.16, "onset_of_direct_absorption_at_10_per_μm_eV": 1.21, "direct_absorption_at_589_nm_per_μm": 110, "efficiency_of_an_ideal_solar_cell_0.5_μm_thick_by_direct_absorption_percent": 18.9}, "structure": {"cell": {"a": 4.304, "c": 62.139}, "sites": [["Bi", "3a", 0, 0, 0], ["Bi", "3a", 0, 0, 0.1056], ["Bi", "3a", 0, 0, 0.506], ["As", "3a", 0, 0, 0.6049], ["Te", "3a", 0, 0, 0.2009], ["Te", "3a", 0, 0, 0.2998], ["Te", "3a", 0, 0, 0.4107], ["Te", "3a", 0, 0, 0.6952], ["Te", "3a", 0, 0, 0.8058], ["Te", "3a", 0, 0, 0.9148]], "relaxed_in": "r²SCAN+rVV10", "starting_structure": "a calculated one, made by putting other elements into a structure from the Materials Project or the Crystallography Open Database and relaxing it with the learned potential PET-OMat"}, "ground_state": {"method": "r²SCAN+rVV10", "program": "dft", "energy_above_hull_meV_per_atom": 21, "magnetic_order": "none"}, "notes_on_the_results": {"notes": ["Spin–orbit coupling takes much of HSE06's gap, so this spectrum, which lacks it, may be far from the real one.", "Every transition is moved up by 0.18 eV, which makes the least direct gap 0.65 eV, as in HSE06. That is also its band gap.", "The transition across r²SCAN+rVV10's least direct gap, at Γ, is weak: its Kane energy 2|p|²/m is 0.51 eV, as a mean over polarisations (0.00 across c and 1.5 along c). The first transition at that point whose mean Kane energy is 1 eV or more lies 0.39 eV higher.", "The polarisations' onsets lie close together: their spread, from where one reaches 1 per μm to where all do, is 0.01 eV.", "Up to 8 eV, the mean ε₂, smoothed, has peaks of 68 at 2.2 eV and 5.3 at 7.2 eV.", "Light of 589 nm lies above the direct gap, so the index there is the real part of a complex one, which we haven't tested and which can change fast with the wavelength. The mean index doesn't rise from 656 nm to 486, where it is 7.13 and 3.92, so it has no Abbe number.", "Sunlight (AM1.5G) offers 61.1 mA/cm² above the band gap of 0.65 eV, of which a film 500 nm thick on a mirror, with no reflection at its front, absorbs 55.2. With only the radiative loss of a perfect absorber with that gap, a film's efficiency would be 18.9%.", "Spin–orbit coupling, which is left out, narrows the least direct gap by 0.51 eV, and may move the onsets by as much. A solar cell's efficiency could be far from this one.", "Spin–orbit coupling may invert these bands, which would make this spectrum's edge false."]}, "run_times": {"this_property": ["HSE06 single point with band energies (10 atoms, 49 k-points, bands at 3 k-points): 51 s on 16 vCPUs (AMD EPYC).", "r²SCAN+rVV10 single point with independent-particle optics, 2 runs (10 atoms, 121 k-points): 55 s (1 k-point for the optics, 14 empty bands) and 6.4 min (58 empty bands) on 4 vCPUs (AMD EPYC).", "Together these used 43 vCPU-minutes."]}}